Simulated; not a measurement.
{"formula": "Hf4AlC3", "space_group": "P6_3/mmc", "property": "relaxed structure and formation energy", "method": {"name": "r²SCAN", "program": "dft", "known_error": "On alloys and other crystals with few anions or none in our tests, it missed measured formation enthalpies by 0.05 eV per atom and volumes by 1.5% on average. Its competing phases and elements may have used one too. Put on one zero, their energies agreed within 0.13 meV per atom in nine of ten, but about one magnetic run in fifty ended in another state."}, "notes": ["A learned potential took the relaxation's first steps, and DFT finished it. No distortion of lower symmetry was looked for, except any that an order of spins or orbitals brings, so the crystal may be unstable against one.", "The values with spin–orbit coupling rest on a further run, with no atom moved. All the others leave it out.", "The hull is built from a list of measured and predicted phases of these elements, in the same method. Most of those were relaxed by a learned potential and then loosely by DFT, which in a few left the potential's cell as it was.", "In our tests the cohesive energies of 22 transition metals missed by 0.4 eV per atom on average, and a compound carries its elements' errors in proportion.", "The states at the Fermi level are averaged over about 0.1 eV.", "A label such as Hf1 counts that element's sites, in the structure's order.", "The formation energy is relative to hcp Hf, fcc Al and graphite.", "Our list of phases has no other structure of this formula, so none was compared."], "structure": {"cell": {"a": 3.287, "c": 24.914}, "sites": [["Hf", "4e", 0, 0, 0.1563], ["Hf", "4f", "1/3", "2/3", 0.0519], ["Al", "2c", "1/3", "2/3", 0.25], ["C", "2a", 0, 0, 0], ["C", "4f", "1/3", "2/3", 0.6097]], "relaxed_in": "r²SCAN", "before_relaxation": {"source": "a calculated one from the Open Quantum Materials Database", "space_group": "P6_3/mmc", "cell": {"a": 3.292, "c": 24.954}, "sites": [["Hf", "4e", 0, 0, 0.1564], ["Hf", "4f", "1/3", "2/3", 0.052], ["Al", "2c", "1/3", "2/3", 0.25], ["C", "2a", 0, 0, 0], ["C", "4f", "1/3", "2/3", 0.6097]]}}, "values": {"formation_energy_eV_per_atom": -0.946, "energy_above_hull_meV_per_atom": 0, "cohesive_energy_eV_per_atom": 7.43, "band_gap_eV": 0.0, "states_at_fermi_level_per_eV_per_atom": 0.16, "unenhanced_sommerfeld_coefficient_mJ_per_K2_per_mol_of_atoms": 0.37, "density_g_per_cm3": 11.07, "volume_Å3_per_atom": 14.57, "magnetic_order": "none", "formation_energy_with_spin_orbit_eV_per_atom": -0.948, "band_gap_with_spin_orbit_eV": 0.0, "states_at_fermi_level_with_spin_orbit_per_eV_per_atom": 0.16, "dimensions_of_bonding": 3, "is_polar": false, "nearest_neighbours_Å": {"Hf–C": 2.23, "Hf–Al": 3.01}, "neighbours": {"Hf1": "3 C at 2.23 Å, 3 Al at 3.01 Å and 9 Hf (3 at 3.22 and 6 at 3.29 Å)", "Hf2": "6 C (3 at 2.30 and 3 at 2.38 Å) and 12 Hf (3 at 3.21, 3 at 3.22 and 6 at 3.29 Å) [HfC₆ octahedron]", "Al": "6 Hf at 3.01 Å and 6 Al at 3.29 Å [anticuboctahedron]", "C1": "6 Hf at 2.30 Å", "C2": "6 Hf (3 at 2.23 and 3 at 2.38 Å)"}, "lowest_mixture_of_other_formulas": [{"formula": "Hf6C5", "space_group": "C2/m", "share_of_atoms": 0.516, "formation_energy_eV_per_atom": -1.04, "structure_is_from": "Alexandria"}, {"formula": "Hf10C9", "space_group": "C2/c", "share_of_atoms": 0.297, "formation_energy_eV_per_atom": -1.059, "structure_is_by_analogy": true}, {"formula": "HfAl2", "space_group": "P6_3/mmc", "share_of_atoms": 0.188, "formation_energy_eV_per_atom": -0.512, "structure_is_from": "the Materials Project"}], "energy_above_that_mixture_meV_per_atom": 0}, "notes_on_the_results": {"notes": ["Through its 3 C, Hf1 shares edges with 3 Hf, and corners with 9 Hf (Hf–C–Hf 95 to 174°). Through its 6 C, Hf2 shares edges with 12 Hf, and corners with 6 Hf (Hf–C–Hf 174 to 180°). That count leaves out Al.", "The relaxed crystal is itself among the listed phases, one from OQMD.", "No lower state came from starting with parallel spins."]}, "run_times": {"relaxation_and_ground_state": ["The learned potential PET-MAD, first guess at the structure, which DFT may not use (16 atoms): 26 s on 4 vCPUs (Intel Xeon).", "r²SCAN single point, 5 runs (16 atoms): from 17 s (242 k-points, light settings) to 37 s (450 k-points) on 4 vCPUs (AMD EPYC), summing to 2.4 min.", "r²SCAN relaxation (16 atoms, 242 k-points, 5 steps): 13 s on 16 vCPUs (AMD EPYC).", "r²SCAN single point with band energies (16 atoms, 288 k-points, bands at 106 k-points): 15 s on 16 vCPUs (AMD EPYC).", "r²SCAN single point with density of states (16 atoms, 162 k-points, 1,296-point k-mesh for the density of states): 13 s on 16 vCPUs (AMD EPYC).", "r²SCAN+SOC single point with density of states (16 atoms, 162 k-points, 1,296-point k-mesh for the density of states): 54 s on 16 vCPUs (AMD EPYC).", "Together these used 36 vCPU-minutes."]}}